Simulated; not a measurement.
{"material": "amorphous Zn₀.₉Y₀.₁O₁.₀₅ on InAlAs₂", "family": "amorphous insulators on silicon, germanium and other cubic channels", "design": {"channel": "InAlAs2", "host": "Zn", "guest": "Y", "share": 0.1, "nitrogen": 0}, "what": "one cell of amorphous Zn₀.₉Y₀.₁O₁.₀₅", "formula": "Y6Zn58O67", "method": "Quenched from the melt with the learned potential PET-MAD, which also gave the vibrations, and relaxed with its cell in r²SCAN (our DFT code). The gap with vibrations is from one snapshot, so its difference from the gap at rest is noisy. A gap is at Γ. It passes over one filled level for every 20 anions, and up to as many empty ones that are spread over fewer than ten atoms. The optical permittivity is from r²SCAN in VASP.", "check_against_measurements": {"summary": "This method failed its check, against internal photoemission from one group on 12 channels and photoemission from seven groups on silicon. Between channels, a change in the insulator's conduction edge over the channel's valence edge was 0.68 eV off (root mean square), where 0.5 was allowed and predicting no change gives 0.70. A change of insulator was 0.69 eV off for electrons, against 0.64, and 0.87 for holes, against 0.92. Without silica, both were about twice as far off as predicting no change. Against internal photoemission, the conduction edges of insulators other than silica lay 0.5 eV too low on silicon, on average, and 0.5 eV too high on germanium. Barriers for holes were 0.7 eV too high on average, and Al₂O₃'s and HfO₂'s on silicon 0.9 to 2.3 eV too high. Nine of the alloy channels weren't compared, SiGe among them. The channel's gap, which the barrier for electrons subtracts, is unchecked, as are the density, the permittivity and the bonds.", "properties": {}}, "caveats": ["By our own rule, a cell is partly crystallised if its cations' strongest Bragg peak is over half a perfect crystal's. Glassy ones have 0.15 to 0.4 of it, and some lie between.", "The hybrid's gaps of these glasses can miss those of real films by about 2 eV either way. Silica's is 9.9 eV against a measured 8.9 (Afanas'ev and Stesmans, 2000)."], "quench_ps": 15.3, "partly_crystallised": false, "density_g_cm3": 5.49, "optical_permittivity_zz": 4.204, "gap_ev": {"r2scan": 1.47, "hse06": 2.62, "dielectric_dependent_pbe0": 3.228, "dielectric_dependent_pbe0_with_vibrations": 3.109}, "cations": {"Y": {"anions_around": 6.333, "median_bond_angstrom": 2.285}, "Zn": {"anions_around": 4.0, "median_bond_angstrom": 1.984}}, "largest_force_left_ev_angstrom": 0.018, "structure_from_learned_potential": {"lattice_angstrom": [[11.788, 0.0, 0.0], [0.0, 11.788, 0.0], [0.0, 0.0, 11.788]], "sites_fractional": [["Zn", 0.3637, 0.6293, 0.226], ["Zn", 0.1787, 0.4808, 0.4515], ["Zn", 0.5168, 0.3072, 0.669], ["O", 0.7276, 0.0187, 0.956], ["O", 0.8701, 0.6773, 0.1952], ["Y", 0.0887, 0.0509, 0.0348], ["Zn", 0.9457, 0.8708, 0.4896], ["Y", 0.1787, 0.5238, 0.9629], ["Zn", 0.221, 0.7732, 0.0763], ["O", 0.5595, 0.6703, 0.5822], ["O", 0.3058, 0.0339, 0.7012], ["Zn", 0.4251, 0.1039, 0.83], ["O", 0.0301, 0.9746, 0.5895], ["O", 0.4085, 0.7234, 0.3512], ["O", 0.4829, 0.8963, 0.5206], ["O", 0.2957, 0.3629, 0.4377], ["O", 0.5108, 0.1066, 0.0834], ["O", 0.277, 0.595, 0.5237], ["Zn", 0.4846, 0.5752, 0.7383], ["Zn", 0.4541, 0.0273, 0.6133], ["Y", 0.6779, 0.5015, 0.5791], ["O", 0.2846, 0.1247, 0.9174], ["Zn", 0.7513, 0.0094, 0.5601], ["O", 0.1941, 0.1287, 0.4727], ["O", 0.5645, 0.5096, 0.4039], ["Zn", 0.6027, 0.6018, 0.2698], ["Zn", 0.1766, 0.7295, 0.532], ["O", 0.177, 0.7117, 0.9143], ["O", 0.3009, 0.1987, 0.2096], ["Zn", 0.2002, 0.9535, 0.5943], ["O", 0.8199, 0.6143, 0.7048], ["Zn", 0.9128, 0.014, 0.2219], ["O", 0.4769, 0.2631, 0.8275], ["Zn", 0.5376, 0.8208, 0.2571], ["Zn", 0.9697, 0.5826, 0.5214], ["Zn", 0.4554, 0.1416, 0.2418], ["Zn", 0.8691, 0.7638, 0.6746], ["Zn", 0.2717, 0.2337, 0.0474], ["O", 0.3042, 0.5314, 0.8006], ["O", 0.7825, 0.1017, 0.1826], ["Zn", 0.0845, 0.3536, 0.6976], ["Zn", 0.6854, 0.0906, 0.8153], ["O", 0.95, 0.1299, 0.9212], ["O", 0.6727, 0.8594, 0.1355], ["Zn", 0.9023, 0.5781, 0.0512], ["Zn", 0.8076, 0.2462, 0.6171], ["O", 0.2591, 0.7998, 0.6579], ["O", 0.442, 0.9612, 0.2608], ["O", 0.8053, 0.3165, 0.3097], ["Zn", 0.4491, 0.3961, 0.3843], ["Zn", 0.5513, 0.7679, 0.0304], ["Zn", 0.6352, 0.795, 0.5032], ["O", 0.6227, 0.4983, 0.7744], ["Y", 0.9636, 0.0334, 0.7632], ["Zn", 0.2124, 0.1571, 0.7647], ["Zn", 0.8275, 0.5696, 0.3053], ["O", 0.9145, 0.8894, 0.3313], ["Zn", 0.2991, 0.4756, 0.6383], ["O", 0.0533, 0.4381, 0.5632], ["O", 0.6851, 0.075, 0.4333], ["Zn", 0.0442, 0.8025, 0.8759], ["O", 0.8003, 0.5149, 0.9344], ["O", 0.5856, 0.3587, 0.0844], ["Zn", 0.4407, 0.4225, 0.1002], ["O", 0.0777, 0.0417, 0.235], ["O", 0.2583, 0.3166, 0.696], ["Zn", 0.9831, 0.7842, 0.1329], ["O", 0.4462, 0.7286, 0.7782], ["Zn", 0.2821, 0.7068, 0.7931], ["Y", 0.804, 0.8537, 0.9703], ["O", 0.0631, 0.1885, 0.7056], ["Zn", 0.2772, 0.9408, 0.8965], ["Zn", 0.5865, 0.1988, 0.4685], ["O", 0.0901, 0.3076, 0.2896], ["O", 0.2401, 0.9331, 0.0675], ["O", 0.1145, 0.9546, 0.8634], ["Zn", 0.0125, 0.3389, 0.1464], ["O", 0.2087, 0.8732, 0.4395], ["O", 0.8313, 0.5198, 0.457], ["O", 0.2491, 0.6162, 0.1139], ["O", 0.3719, 0.4594, 0.2408], ["Zn", 0.1104, 0.8981, 0.3115], ["Zn", 0.2515, 0.3506, 0.2712], ["O", 0.9086, 0.2019, 0.4902], ["O", 0.0102, 0.7313, 0.5609], ["O", 0.1084, 0.2423, 0.0444], ["O", 0.4537, 0.184, 0.5685], ["O", 0.8764, 0.3169, 0.0546], ["Zn", 0.7153, 0.3725, 0.8238], ["Zn", 0.6562, 0.3541, 0.2561], ["O", 0.945, 0.7199, 0.9803], ["O", 0.6566, 0.3103, 0.5727], ["Zn", 0.1673, 0.1516, 0.3122], ["Zn", 0.9079, 0.4996, 0.7883], ["Zn", 0.7843, 0.8092, 0.2628], ["Zn", 0.1073, 0.5983, 0.2213], ["O", 0.8298, 0.3802, 0.7053], ["O", 0.7938, 0.0948, 0.6909], ["Zn", 0.4437, 0.6116, 0.4723], ["Zn", 0.6526, 0.0224, 0.11], ["Zn", 0.3662, 0.8814, 0.3915], ["O", 0.1192, 0.7665, 0.2151], ["O", 0.3169, 0.3875, 0.9968], ["Zn", 0.2978, 0.2333, 0.5422], ["O", 0.7824, 0.8512, 0.56], ["Zn", 0.3508, 0.3688, 0.8347], ["O", 0.6592, 0.747, 0.3475], ["Zn", 0.7435, 0.4163, 0.0591], ["Zn", 0.9922, 0.2898, 0.926], ["O", 0.7158, 0.5024, 0.2032], ["Zn", 0.3983, 0.9728, 0.0982], ["Zn", 0.7855, 0.1614, 0.3422], ["O", 0.6534, 0.7612, 0.8993], ["O", 0.0461, 0.4268, 0.8461], ["Zn", 0.4229, 0.784, 0.6231], ["O", 0.0544, 0.5391, 0.3615], ["O", 0.5451, 0.0123, 0.7626], ["Zn", 0.7114, 0.6224, 0.8384], ["O", 0.0418, 0.5009, 0.0985], ["Zn", 0.8149, 0.1623, 0.0184], ["Zn", 0.5565, 0.2326, 0.9818], ["Zn", 0.0462, 0.1346, 0.5398], ["O", 0.9432, 0.9337, 0.0763], ["O", 0.4629, 0.4562, 0.618], ["Y", 0.9509, 0.3643, 0.4084], ["O", 0.701, 0.235, 0.9021], ["O", 0.8988, 0.8603, 0.802], ["O", 0.5343, 0.2621, 0.3234], ["O", 0.4349, 0.8831, 0.9609], ["O", 0.5092, 0.6734, 0.1508], ["Zn", 0.5347, 0.8602, 0.8269]]}, "structure_after_r2scan": {"lattice_angstrom": [[11.707, 0.052, -0.022], [0.052, 11.914, 0.039], [-0.022, 0.039, 11.704]], "sites_fractional": [["Zn", 0.3705, 0.6346, 0.219], ["Zn", 0.1625, 0.4889, 0.4448], ["Zn", 0.5195, 0.2997, 0.6791], ["O", 0.723, 0.0146, 0.953], ["O", 0.8778, 0.6879, 0.1933], ["Y", 0.0886, 0.0569, 0.026], ["Zn", 0.944, 0.8688, 0.4895], ["Y", 0.1832, 0.5246, 0.9574], ["Zn", 0.2319, 0.7768, 0.0563], ["O", 0.5484, 0.6688, 0.5728], ["O", 0.2915, 0.0206, 0.7058], ["Zn", 0.4378, 0.1068, 0.8847], ["O", 0.0248, 0.9756, 0.5858], ["O", 0.418, 0.7407, 0.331], ["O", 0.4797, 0.9009, 0.5274], ["O", 0.2867, 0.3685, 0.4438], ["O", 0.5, 0.1085, 0.0673], ["O", 0.2759, 0.5956, 0.5067], ["Zn", 0.4827, 0.5692, 0.7438], ["Zn", 0.4483, 0.0248, 0.636], ["Y", 0.6566, 0.4997, 0.5635], ["O", 0.2782, 0.1342, 0.9162], ["Zn", 0.7465, 0.0078, 0.5604], ["O", 0.1991, 0.1255, 0.4684], ["O", 0.5565, 0.5082, 0.3957], ["Zn", 0.6246, 0.6016, 0.2706], ["Zn", 0.1711, 0.7257, 0.5274], ["O", 0.1724, 0.7088, 0.9027], ["O", 0.2971, 0.2068, 0.2085], ["Zn", 0.1922, 0.946, 0.5914], ["O", 0.8404, 0.6072, 0.7042], ["Zn", 0.9126, 0.0156, 0.2146], ["O", 0.4759, 0.2647, 0.8372], ["Zn", 0.5475, 0.8436, 0.2674], ["Zn", 0.9452, 0.575, 0.5594], ["Zn", 0.4508, 0.1478, 0.2382], ["Zn", 0.8685, 0.7645, 0.6757], ["Zn", 0.269, 0.2486, 0.046], ["O", 0.3136, 0.5312, 0.7873], ["O", 0.7724, 0.0929, 0.1736], ["Zn", 0.0812, 0.3501, 0.6943], ["Zn", 0.6749, 0.0913, 0.8174], ["O", 0.9444, 0.1299, 0.9196], ["O", 0.6717, 0.8561, 0.1445], ["Zn", 0.9052, 0.5842, 0.0534], ["Zn", 0.8136, 0.2494, 0.6339], ["O", 0.257, 0.7937, 0.6526], ["O", 0.4397, 0.9748, 0.263], ["O", 0.7926, 0.3, 0.3199], ["Zn", 0.4384, 0.3958, 0.3776], ["Zn", 0.5711, 0.7358, 0.0525], ["Zn", 0.6316, 0.7951, 0.5056], ["O", 0.6329, 0.4993, 0.7669], ["Y", 0.9556, 0.0389, 0.7586], ["Zn", 0.2232, 0.166, 0.7591], ["Zn", 0.869, 0.5769, 0.3112], ["O", 0.919, 0.8944, 0.33], ["Zn", 0.3059, 0.4695, 0.6191], ["O", 0.048, 0.4416, 0.5619], ["O", 0.6729, 0.0692, 0.4337], ["Zn", 0.0402, 0.8027, 0.8675], ["O", 0.803, 0.5148, 0.939], ["O", 0.5907, 0.3692, 0.0996], ["Zn", 0.449, 0.4575, 0.0992], ["O", 0.0804, 0.042, 0.2262], ["O", 0.2604, 0.3181, 0.6916], ["Zn", 0.9916, 0.7884, 0.1238], ["O", 0.449, 0.728, 0.7818], ["Zn", 0.2833, 0.7016, 0.7878], ["Y", 0.8038, 0.8541, 0.9682], ["O", 0.069, 0.1854, 0.7062], ["Zn", 0.2589, 0.9597, 0.8607], ["Zn", 0.5859, 0.2009, 0.4772], ["O", 0.0836, 0.3062, 0.2892], ["O", 0.2471, 0.9341, 0.0305], ["O", 0.096, 0.9561, 0.8577], ["Zn", 0.0175, 0.3428, 0.138], ["O", 0.2059, 0.8709, 0.4358], ["O", 0.8247, 0.5157, 0.4612], ["O", 0.2587, 0.6233, 0.1028], ["O", 0.3583, 0.4642, 0.2422], ["Zn", 0.108, 0.898, 0.3053], ["Zn", 0.2413, 0.3563, 0.2703], ["O", 0.9147, 0.2119, 0.5089], ["O", 0.0054, 0.7258, 0.5565], ["O", 0.1058, 0.2462, 0.035], ["O", 0.4541, 0.1784, 0.5795], ["O", 0.8764, 0.3149, 0.0545], ["Zn", 0.7195, 0.3742, 0.8325], ["Zn", 0.6533, 0.3637, 0.2651], ["O", 0.9446, 0.7212, 0.9746], ["O", 0.663, 0.3101, 0.5845], ["Zn", 0.1647, 0.1525, 0.3075], ["Zn", 0.9171, 0.4971, 0.8025], ["Zn", 0.7905, 0.8097, 0.2667], ["Zn", 0.1175, 0.6047, 0.211], ["O", 0.8656, 0.3447, 0.7577], ["O", 0.7799, 0.0932, 0.6915], ["Zn", 0.4371, 0.6233, 0.4523], ["Zn", 0.6402, 0.0144, 0.097], ["Zn", 0.3643, 0.8906, 0.3944], ["O", 0.1312, 0.7726, 0.2031], ["O", 0.3264, 0.3965, 0.9963], ["Zn", 0.3005, 0.2321, 0.5369], ["O", 0.7785, 0.85, 0.5593], ["Zn", 0.349, 0.3699, 0.8317], ["O", 0.661, 0.7475, 0.3485], ["Zn", 0.7524, 0.4206, 0.0723], ["Zn", 0.979, 0.2916, 0.9107], ["O", 0.7459, 0.5027, 0.2183], ["Zn", 0.3937, 0.9643, 0.0998], ["Zn", 0.7579, 0.1494, 0.3266], ["O", 0.6605, 0.7494, 0.9079], ["O", 0.062, 0.4288, 0.8446], ["Zn", 0.424, 0.7831, 0.6262], ["O", 0.042, 0.5395, 0.3415], ["O", 0.5281, 0.0067, 0.7895], ["Zn", 0.7177, 0.6198, 0.8361], ["O", 0.0474, 0.5044, 0.092], ["Zn", 0.8114, 0.1625, 0.0171], ["Zn", 0.5589, 0.2539, 0.9934], ["Zn", 0.0527, 0.1357, 0.5396], ["O", 0.9442, 0.9354, 0.0714], ["O", 0.4702, 0.448, 0.6185], ["Y", 0.94, 0.3594, 0.4079], ["O", 0.6958, 0.2336, 0.9054], ["O", 0.8902, 0.8645, 0.7976], ["O", 0.5295, 0.2616, 0.3293], ["O", 0.463, 0.8503, 0.0088], ["O", 0.5204, 0.6101, 0.1366], ["Zn", 0.5273, 0.852, 0.8563]]}, "run_times": ["r²SCAN and HSE06 on the channel's crystal in our DFT code (8 atoms): 322 s on 16 vCPUs (Intel Xeon).", "melt, quench and vibrations of the glass with PET-MAD, 6 runs (131 atoms): 2,338 to 2,551 s each on 4 vCPUs (AMD EPYC).", "r²SCAN relaxation of the glass in our DFT code, 6 runs (131 atoms): 335 to 768 s each on 16 vCPUs (Intel Xeon).", "levels of the glass in our DFT code, once with HSE06 and twice with dielectric-dependent PBE0, 6 runs (131 atoms): 613 to 1,417 s each on 16 vCPUs (AMD EPYC, Intel Xeon).", "melt and quench of the insulator on the channel with PET-MAD, 10 runs (295 atoms): 610 to 1,778 s each on 16 vCPUs (AMD EPYC, Intel Xeon).", "r²SCAN relaxation of the stack in our DFT code, 10 runs (295 atoms): 332 to 806 s each on 16 vCPUs (AMD EPYC, Intel Xeon)."]}